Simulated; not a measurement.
{"formula": "Ag2GeS3", "space_group": "Cc", "property": "Bader charges", "method": {"name": "r²SCAN, with Bader's analysis of the density", "program": "our DFT code", "known_error": "In our tests on over 100 crystals, our DFT code's and VASP's mean charges of an element differed by 0.01 e in the median, and by about 0.3 e at most, in perchlorates, where our DFT code's match a calculation with all the electrons."}, "notes": ["A Bader charge is not an oxidation state: in a salt it's usually smaller, and in an alloy it also counts how the atoms share the space.", "Our own script averages the atoms' charges, and gives any maximum of the density on a bond between two like atoms of a non-metal or metalloid to those atoms.", "The remaining notes are on the crystal's structure and ground state.", "r²SCAN puts Cu's and Ag's filled d levels too high, so such a compound's gap is typically 0.6 to 1.1 eV too narrow, and can close."], "caution": "The crystal's structure or ground state is in some doubt; see the notes after the results.", "values": {"mean_charges_e": {"Ag": 0.46, "Ge": 1.39, "S": -0.77}, "mean_basin_volumes_Å3": {"Ag": 21.8, "Ge": 13.5, "S": 25.4}}, "structure": {"cell": {"a": 6.739, "b": 12.371, "c": 6.639, "beta": 105.44}, "sites": [["Ag", "4a", 0, 0.0971, 0], ["Ag", "4a", 0.0213, 0.2593, 0.5112], ["Ge", "4a", 0.4751, 0.0804, 0.4801], ["S", "4a", 0.1058, 0.4334, 0.3427], ["S", "4a", 0.1252, 0.2753, 0.9027], ["S", "4a", 0.1406, 0.0812, 0.3997]], "relaxed_in": "r²SCAN", "starting_structure": "a calculated one from the Open Quantum Materials Database"}, "ground_state": {"method": "r²SCAN", "program": "our DFT code", "energy_above_hull_meV_per_atom": 7, "magnetic_order": "none"}, "notes_on_the_results": {"notes": ["The remaining notes are on the crystal's structure and ground state.", "Started from a learned potential's guess instead, DFT relaxes the crystal into another form, with space group Cc and 21.77 Å³ per atom, which is 7 meV per atom lower.", "The crystal lies 7 meV per atom above another structure of this formula, one from our own calculations in space group Cc too but with its atoms arranged differently."]}, "run_times": {"this_property": ["Our DFT code, r²SCAN single point with Bader charges (12 atoms, 160 k-points): 42 s on 4 vCPUs (AMD EPYC)."]}}